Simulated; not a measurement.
{"formula": "Hf6IrSn", "space_group": "R-3", "property": "Mössbauer parameters", "of": {"nucleus": "119Sn"}, "method": {"name": "r²SCAN", "program": "dft", "known_error": "In our tests its isomer shifts missed 27 measured ones by 0.12 mm/s on average, and its splittings were typically a quarter off, and too large for tin(II)."}, "notes": ["The parameters are for atoms at rest. Velocities are for the γ ray of 23.87 keV. The splitting has the sign of eQVzz, for the excited level's tabulated quadrupole moment Q of −132 mb (Stone, IAEA, INDC(NDS)-0833, 2021).", "The isomer shift is against CaSnO₃ or SnO₂, from the density at the nucleus by a straight line that is fitted to the measured shifts of 27 sites. How well it ranks similar crystals hasn't been tested.", "Spin–orbit coupling is left out, which can move the gradients at and beside Hf, Ir and Sn. In our tests it moved some heavy elements' by next to nothing, and Bi's in Bi₂Se₃ by over half."], "structure": {"cell": {"a": 8.042, "c": 8.944}, "sites": [["Hf", "18f", 0.0162, 0.2427, 0.222], ["Ir", "3a", 0, 0, 0], ["Sn", "3b", 0, 0, 0.5]], "relaxed_in": "r²SCAN", "starting_structure": "a calculated one from the Alexandria database"}, "values": {"sites": {"Sn": {"isomer_shift_mm_per_s": 1.47, "quadrupole_splitting_mm_per_s": 0.15, "Vzz_1e21_V_per_m2": -1.86, "asymmetry": 0, "Vzz_axis": "along c"}}}, "ground_state": {"method": "r²SCAN", "program": "dft", "energy_above_hull_meV_per_atom": 93, "magnetic_order": "none"}, "notes_on_the_results": {"notes": ["By Löwdin's projections, Sn's valence shell holds 1.25 s and 3.13 p electrons, of which the p orbital along the axis of Vzz holds 1.05 electrons, and the two across it 1.04 each on average. These counts move charge from anions to cations, so they compare only between sites with like neighbours, and to about 0.03 electron. In our tests an imbalance of under 0.2 electron followed the gradient poorly. In a few test crystals an s electron was worth about +3.6 mm/s of shift, and a p electron −0.4."]}, "run_times": {"this_property": ["r²SCAN single point with electric field gradients, 2 runs (8 atoms): 36 s (1,088 k-points) and 46 s (2,200 k-points) on 16 vCPUs (Intel Xeon).", "r²SCAN single point (8 atoms, 540 k-points): 34 s on 4 vCPUs (AMD EPYC).", "Together these used 24 vCPU-minutes."]}}